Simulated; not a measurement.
{"formula": "LaFeO3", "space_group": "Pnma", "property": "the paramagnet's gap, local moment and mass enhancement, from its frontier d bands alone", "method": {"name": "DMFT on the frontier bands, starting from the crystal as relaxed in r²SCAN+U (U = 2.5 eV on Fe)", "program": "w2dynamics 1.1.5; Quantum ESPRESSO 7.5; our DFT code; TRIQS 4.0.2", "settings": {"bands": "r2scan", "kelvin": 600}, "run_in": "r²SCAN+DMFT on the frontier bands at 600 K", "by_quantity": ["band gap: r²SCAN+DMFT on the frontier bands at 600 K, paramagnetic"], "in_general": "Dynamical mean-field theory, by quantum Monte Carlo without magnetic order, on only the r²SCAN d bands at the Fermi level, which must stand apart. U and J come from the constrained RPA, raised by 15% (PBEsol's by 30%) where only some d orbitals count. Only density–density terms are kept. Correlations between atoms, spin–orbit coupling and other bands, which may narrow a gap, are left out. Quantum ESPRESSO gives the bands, our DFT code U and J, w2dynamics the impurity's solution, and TRIQS the lattice sums. Our own scripts choose the bands, run the loop, fit the self-energy, and derive gaps, masses and γ.", "caveats": ["The gap is found from a self-energy that is continued from imaginary frequencies, so gaps that differ by under about 0.4 eV may differ only by noise.", "Whether and by how much the calculated U and J are raised was chosen here to suit measured gaps and heat capacities, perhaps including this crystal's."]}, "values": {"paramagnet's_state_by_DMFT_on_the_frontier_bands_(insulator_semimetal_bad_metal_damped_metal_or_Fermi_liquid)": "insulator", "paramagnet's_gap_by_DMFT_on_the_frontier_bands_in_eV": 1.1, "gap_clear_of_the_other_bands_in_DMFT_on_the_frontier_bands": true, "mass_enhancement_by_DMFT_on_the_frontier_bands": null, "electronic_heat_capacity_coefficient_γ_by_DMFT_on_the_frontier_bands_per_formula_unit_in_mJ/(mol_K²)": null, "paramagnet's_lasting_local_moment_along_one_axis_by_DMFT_on_the_frontier_bands_in_μB": 1.0, "instantaneous_local_moment_along_one_axis_by_DMFT_on_the_frontier_bands_in_μB": 1.04}, "structure": {"cell": {"a": 5.588, "b": 7.869, "c": 5.557}, "sites": [["La", "4c", 0.0328, 0.25, 0.4928], ["Fe", "4a", 0, 0, 0], ["O", "4c", 0.4838, 0.25, 0.5769], ["O", "8d", 0.2154, 0.541, 0.716]], "relaxed_in": "r²SCAN+U (U = 2.5 eV on Fe)", "starting_structure": "a measured one from the Crystallography Open Database"}, "notes_on_the_results": {"notes": ["DMFT of the paramagnet at 600 K, by w2dynamics and TRIQS on Fe's d bands alone, which in Quantum ESPRESSO's r²SCAN (with PBEsol's pseudopotentials) without spin are 4.67 eV wide and hold 5 electrons in five orbitals on each Fe. The constrained RPA, by our DFT code, gives U = 3.6 and J = 0.46 eV. They aren't raised where all five orbitals count, so a like crystal in which fewer count is treated as more strongly correlated. Without spin, r²SCAN split the d orbitals of the high-spin salts Li₆MnCl₈, MnPS₃ and CoCl₂ about twice as far as PBEsol did. With five electrons that lowers the cost of moving one, and can give a false low spin. La's empty 4f levels, which r²SCAN puts too low, are left out: Pr, with its 4f electrons in the core, stands in for it.", "The paramagnet is an insulator, with a gap of 1.1 eV, where the bands have none. That counts these bands alone. In r²SCAN the nearest others lie 1.7 eV below the Fermi level and 3.5 eV above it, which is outside the gap if it opens evenly about that level.", "The number of electrons on each Fe fluctuates by ±0.26. Electrons in each orbital (x lies along a, and z at right angles to a and b): t₂g 1.54; t₂g 1.71; t₂g 1.73; eg (dxz) 0.01; eg 0.01. The bands have 1.53, 1.65, 1.70, 0.06 and 0.06.", "Its moment is 1.04 μB at any instant, as a root mean square along one axis, and 1.00 μB of that lasts rather than being screened. The ground state has 3.9 μB, so its atoms were probably relaxed for another spin state than this one. The states peak at roughly −0.7 and +2.1 eV from the middle of the gap. The gap is found from a self-energy that is continued from imaginary frequencies, so gaps that differ by under about 0.4 eV may differ only by noise."], "on_the_method": {"caveats": ["The paramagnet is an insulator, with a gap of 1.1 eV, where the bands have none. That counts these bands alone."]}}, "run_times": {"this_calculation": ["Quantum ESPRESSO, r²SCAN ground state and orbital-projected bands (20 atoms): 13 min on 16 vCPUs (AMD EPYC)."]}}